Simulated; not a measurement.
{"formula": "MnCl2·H2O", "space_group": "Pnma", "property": "magnetic ordering temperature, exchange couplings and magnons", "method": {"name": "r²SCAN+U+rVV10 (U = 1.7 eV on Mn) fit to collinear orders' energies, with a classical Monte Carlo", "program": "The DFT code and UppASD 6.0.2", "known_error": "On oxides and fluorides with a U it was mostly too low, and came within a quarter of the measured ordering temperature for 7 of 9 in our first test but only 1 of 11 in a second, where it gave 0.1 to 2 times the measured one, and it was far too high for a ferromagnetic iodide."}, "notes": ["These values belong to the calculated collinear order, which may well not be the real one, and another order would have others.", "The couplings are from the energies of collinear orders, with the relaxed crystal held. 12 runs were made, in cells of up to 48 atoms. The k-meshes have 18 to 24 points.", "The Curie–Weiss temperature is much rougher than an ordering temperature, and can have the wrong sign where couplings compete.", "With the same couplings, quantum spins S would have mean-field and Curie–Weiss temperatures (S + 1)/S times as large as these classical ones.", "With a U the couplings and magnons may still be too strong. Classical spins order too low, which can hide that in the temperature.", "The remaining notes are on the crystal's structure and ground state.", "In our tests on five chlorides and bromides, the gap in r²SCAN with a U was up to 1.5 eV too narrow.", "r²SCAN+U+rVV10 can choose the wrong magnetic order, or give one to a crystal that really has none."], "caution": "Some of these results are doubtful; see the notes after them.", "values": {"neel_temperature_K": null}, "structure": {"cell": {"a": 8.957, "b": 3.669, "c": 11.35}, "sites": [["Mn", "4c", 0.1835, 0.25, 0.0193], ["O", "4c", 0.34, 0.25, 0.1571], ["H", "4c", 0.3139, 0.25, 0.2402], ["H", "4c", 0.448, 0.25, 0.1494], ["Cl", "4c", 0.1856, 0.25, 0.4084], ["Cl", "4c", 0.4657, 0.25, 0.6287]], "relaxed_in": "r²SCAN+U+rVV10 (U = 1.7 eV on Mn)", "starting_structure": "a measured one, of the deuterated compound, from the Crystallography Open Database"}, "measured": ["The measured magnetic order is antiferromagnetic, down to about 0.5 K, from the heat capacity (Lukin et al., Journal of Applied Physics, 1991).", "The measured Néel temperature is 2.18 K, from the heat capacity (Lukin et al., Journal of Applied Physics, 1991).", "A real order can be non-collinear, or repeat over a longer distance than any of the few arrangements that are calculated."], "ground_state": {"method": "r²SCAN+U+rVV10", "program": "dft", "energy_above_hull_meV_per_atom": 0, "magnetic_order": "antiferromagnetic", "kind_of_order_is_decided_in_this_method": false}, "notes_on_the_results": {"notes": ["The fit is too poor for any of the figures below to be given as a value. Such a misfit comes from couplings of more than two spins, from orbitals that are filled differently in different orders, or from longer couplings than could be fitted.", "They are fitted to E = −Σ J e·e over pairs of unit vectors, so a positive J favours parallel spins. There are 5 couplings, out to 6.9 Å, which take in those of longer bonds. Of the couplings, 3 are too small to tell from none, and taken as none. The fit has no separate term for one bond within that reach. The fit misses the energies by 0.26 meV per spin, where those energies span 3.2 meV per spin. The spins are Mn 5.0 μB, by the orders' net moments.", "The chief couplings in meV, each with the first atom's number of such neighbours: Mn–Mn −0.56 (2 at 3.67 Å), +1.39 (2 at 3.79 Å).", "All of one atom's couplings add up to: Mn +1.67 meV.", "Cooled in UppASD, the model ends in a spiral or canted state, 0.16 meV per spin below this order. That gain is 16.1% of the cooled state's energy. In that state the Mn–Mn pairs at 3.67 Å that are parallel in this order have a mean cosine of −0.22, and the Mn–Mn pairs at 3.79 Å that are parallel in this order have a mean cosine of +0.62. The gain is under twice what the fit misses its own energies by, so it doesn't show which state is really lower.", "In a classical Monte Carlo (UppASD) the cooled state orders at 0.16 K, against 7.7 K in mean field. That state isn't the collinear order that was calculated. Its couplings of over a twentieth of the strongest join the spins only into chains. The Monte Carlo's figure then rests on what little holds the order together, and on the shape of the sample that was simulated, so it isn't given as a value. Whether and where the real crystal orders would also depend on quantum fluctuations and on the anisotropy, which is left out. The Curie–Weiss temperature is +6.4 K.", "The remaining notes are on the crystal's structure and ground state.", "The magnetic order is undecided, since the lowest states are too close to rank with confidence.", "The gap depends on the order: in r²SCAN+U+rVV10 and on the same k-points, another state, with a net moment of 5.0 μB per formula unit, has a gap that is 0.05 eV narrower."]}, "run_times": {"this_property": ["r²SCAN+U+rVV10 single point, 9 runs (spin-polarised): from 7 s (24 atoms, 24 k-points) to 21 s (48 atoms, 18 k-points) on 16 vCPUs (AMD EPYC), summing to 2.3 min.", "r²SCAN+U+rVV10 single point, 3 runs (24 atoms, 24 k-points, spin-polarised): 22 to 46 s each on 4 vCPUs (AMD EPYC), summing to 96 s.", "UppASD, classical Heisenberg Monte Carlo temperature scan with the model's ground state (4 spins and 8 couplings per cell, supercells of some thousands of spins): 1.8 min on 16 vCPUs (AMD EPYC).", "Together these used 71 vCPU-minutes."]}}